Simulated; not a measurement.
{"formula": "Hf2Rh2Cu2InAl", "space_group": "P-4m2", "property": "optical response and colour of a metal", "method": {"name": "r²SCAN", "program": "dft", "known_error": "In our tests on 21 metals, its reflectance near 633 nm missed the measured one by 4 percentage points in the median, but by 19 to 28 in copper, TiN and AuAl₂, and in an earlier test by 38 in VN."}, "notes": ["The spectrum is that of independent particles, without local fields or spin–orbit coupling. The free electrons' damping isn't calculated, but taken as 0.1 eV. The transitions between bands are smeared by 0.1 eV, and their lifetimes, which would smooth peaks and dips, are left out.", "A reflectance is a flat surface's at normal incidence, and the colour is that of its mirror reflection in daylight. They and ε are means over polarisations. The film is free-standing and has that mean ε, and the sunlight is AM1.5G. The sphere is far smaller than the wavelength, and a value for a range is a mean over photon energy. The dip is the lowest clear local minimum from 390 to 750 nm, and its place is only rough.", "r²SCAN puts the filled d bands of Cu too high, so any transitions from them begin too low, in a true metal by some tenths of an eV.", "The lowest plasmon is taken as the first energy at which ε₁ rises through zero with an ε₂ under 2, or under 5 if that zero is sharp. The strongest peak of energy loss can lie far higher. Over 8 eV ε₁ often grazes zero, so the plasmon can be many eV wide, and another zero could have counted. Its energy hasn't been tested against measurement."], "structure": {"cell": {"a": 4.453, "c": 6.386}, "sites": [["Hf", "1a", 0, 0, 0], ["Hf", "1c", 0.5, 0.5, 0.5], ["Rh", "2g", 0, 0.5, 0.266], ["Cu", "2g", 0, 0.5, 0.7351], ["In", "1b", 0.5, 0.5, 0], ["Al", "1d", 0, 0, 0.5]], "relaxed_in": "r²SCAN", "starting_structure": "a calculated one from the Open Quantum Materials Database"}, "values": {"unscreened_plasma_energy_of_free_electrons_eV": 4.17, "polarisation_of_plasmon_and_onset": "none, as they are those of the mean ε", "lowest_plasmon_eV": 14.02, "interband_onset_eV": null, "reflectance_percent": {"450 nm": 49, "550 nm": 33, "633 nm": 41, "650 nm": 45}, "permittivity_at_633_nm": {"ε1": 0.29, "ε2": 9.7}, "dip_in_reflectance": {"wavelength_nm": 560, "reflectance_percent": 33}, "interband_ε2": {"0.5 eV": 42, "0.75 eV": 14, "1 eV": 13, "1.25 eV": 43, "1.5 eV": 20, "2 eV": 9.0, "3 eV": 16, "5 eV": 15}, "colour_CIELAB": {"L*": 66, "a*": 9, "b*": -13, "C*": 16}, "sunlight_absorbed_by_an_opaque_piece_percent": 47, "daylight_through_a_10_nm_film_percent": 42, "width_of_hyperbolic_range_eV": 0.0, "absorption_of_a_small_sphere_in_water_um2_per_um3": {"400 to 700 nm": 14, "700 to 1350 nm": 6.1}, "mean_interband_ε2_from_800_to_2500_nm": 25}, "ground_state": {"method": "r²SCAN", "program": "dft", "energy_above_hull_meV_per_atom": 65, "magnetic_order": "none"}, "notes_on_the_results": {"notes": ["The mean ε₁ first rises through zero at 0.90 eV, but with an ε₂ of 10 that is too damped to count as a plasmon. The lowest zero that is sharp, or has little loss, is the plasmon at 14.02 eV.", "Up to 8 eV, the mean ε₂ of the transitions between bands has local peaks of 44 at 1.2 eV, 19 at 2.8 eV and 16 at 4.8 eV. It is already over 1 at 0.3 eV, the lowest energy that is looked at, so no onset is given. A clear window, in which it stays under 1 just above the plasmon, is looked for only where the plasmon lies under 5 eV.", "Between 0.5 and 5 eV, a small sphere of it in water absorbs with its most prominent peak at 1.96 eV, where its cross-section for each volume is 19 μm² per μm³ and ε is −0.04 + 9.4i for the polarisation that absorbs most. By 5 eV that cross-section has risen further, to 36. The sphere's plasmon needs ε₁ near −3.5 and a small ε₂.", "From 1.91 eV to 1.96 eV, ε₁ is negative for one polarisation and positive for another. But to count as hyperbolic it has to be larger in size than ε₂ in both, and no such range is 0.05 eV wide. Within that stretch it comes nearest at 1.94 eV, where ε is −0.48 + 9.8i across c and 0.68 + 10i along c."]}, "run_times": {"this_property": ["r²SCAN single point with independent-particle optics (8 atoms, 490 k-points, 245-point k-mesh for the optics, 130 bands, k·p interpolation between the k-points): 93 s on 4 vCPUs (Intel Xeon)."]}}